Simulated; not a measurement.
{"formula": "BaPdHfSe3", "space_group": "Cmcm", "property": "relaxed structure and formation energy", "method": {"name": "r²SCAN", "program": "dft", "known_error": "On compounds other than oxides and halides in our tests, it missed measured formation enthalpies by 0.06 eV per atom and volumes by 1.6% on average. Its competing phases and elements may have used any of our builds. Put on one zero, their energies agreed within 0.13 meV per atom in nine of ten, but about one magnetic run in fifty ended in another state."}, "notes": ["A learned potential took the relaxation's first steps, and DFT finished it. No distortion of lower symmetry was looked for, except any that an order of spins or orbitals brings, so the crystal may be unstable against one.", "The values with spin–orbit coupling rest on a further run, with no atom moved. All the others leave it out.", "The hull is built from a list of measured and predicted phases of these elements, in the same method. Most of those were relaxed by a learned potential and then loosely by DFT, which in a few left the potential's cell as it was.", "In our tests the cohesive energies of 22 transition metals missed by 0.4 eV per atom on average, and a compound carries its elements' errors in proportion.", "A label such as Se1 counts that element's sites, in the structure's order.", "Our list of phases has no other structure of this formula, so none was compared."], "caution": "Some of these results are doubtful; see the notes after them.", "values": {"formation_energy_eV_per_atom": -1.524, "energy_above_hull_meV_per_atom": 98, "cohesive_energy_eV_per_atom": 4.87, "band_gap_eV": 0.11, "gap_is_direct": true, "least_direct_gap_eV": 0.11, "density_g_per_cm3": 7.59, "volume_Å3_per_atom": 24.05, "magnetic_order": "none", "formation_energy_with_spin_orbit_eV_per_atom": -1.519, "band_gap_with_spin_orbit_eV": 0.1, "least_direct_gap_with_spin_orbit_eV": 0.1, "dimensions_of_bonding": 3, "is_polar": false, "nearest_neighbours_Å": {"Pd–Se": 2.51, "Hf–Se": 2.75, "Ba–Se": 3.23}, "neighbours": {"Ba": "8 Se (2 at 3.23, 4 at 3.37 and 2 at 3.40 Å)", "Pd": "4 Se (2 at 2.51 and 2 at 2.56 Å) and 4 Hf at 3.29 Å [PdSe₄ tetrahedron, angles 103 to 118°]", "Hf": "6 Se (2 at 2.75 and 4 at 2.76 Å) and 4 Pd at 3.29 Å [HfSe₆ octahedron, angles 83 to 97°]", "Se1": "2 Pd at 2.56 Å, 2 Hf at 2.75 Å and 2 Ba at 3.23 Å", "Se2": "1 Pd at 2.51 Å, 2 Hf at 2.76 Å and 3 Ba (2 at 3.37 and 1 at 3.40 Å)"}, "shortest_distances_of_other_pairs_Å": {"Ba–Pd": 3.56}, "lowest_mixture_of_other_formulas": [{"formula": "BaHfSe3", "space_group": "Pnma", "share_of_atoms": 0.68, "formation_energy_eV_per_atom": -1.929, "structure_is_from": "our own calculations"}, {"formula": "HfPd5", "space_group": "Cmmm", "share_of_atoms": 0.138, "formation_energy_eV_per_atom": -0.64, "structure_is_from": "the Materials Project"}, {"formula": "Pd17Se15", "space_group": "Pm-3m", "share_of_atoms": 0.098, "formation_energy_eV_per_atom": -0.375, "structure_is_from": "the Materials Project"}, {"formula": "Ba4HfSe6", "space_group": "R-3c", "share_of_atoms": 0.084, "formation_energy_eV_per_atom": -2.196, "structure_is_from": "our own calculations"}], "energy_above_that_mixture_meV_per_atom": 98}, "structure": {"cell": {"a": 4.011, "b": 14.12, "c": 10.19}, "sites": [["Ba", "4c", 0, 0.2482, 0.25], ["Pd", "4c", 0, 0.5396, 0.25], ["Hf", "4a", 0, 0, 0], ["Se", "4c", 0, 0.9271, 0.25], ["Se", "8f", 0, 0.369, 0.5388]], "relaxed_in": "r²SCAN", "before_relaxation": {"source": "a calculated one from the Alexandria database", "space_group": "Cmcm", "cell": {"a": 4.026, "b": 14.252, "c": 10.215}, "sites": [["Ba", "4c", 0, 0.2455, 0.25], ["Pd", "4c", 0, 0.5371, 0.25], ["Hf", "4a", 0, 0, 0], ["Se", "4c", 0, 0.9259, 0.25], ["Se", "8f", 0, 0.3693, 0.5388]]}}, "notes_on_the_results": {"notes": ["With a gap as narrow as this crystal's, r²SCAN can put the wrong valley lowest, as it does in Ge.", "Through its 8 Se, Ba shares faces with 2 Ba, edges with 4 Ba, 3 Pd and 6 Hf, and corners with 4 Pd and 4 Hf. Through its 4 Se, Pd shares edges with 3 Ba and 4 Hf, and corners with 4 Ba and 2 Pd (Pd–Se–Pd 103°). Through its 6 Se, Hf shares edges with 6 Ba, 4 Pd and 2 Hf, and corners with 4 Ba and 2 Hf (Hf–Se–Hf 136°).", "The formation energy is relative to bcc Ba, fcc Pd (ferromagnetic in r²SCAN, unlike the real metal; the moments lower that metal by about 10 meV per Pd atom), hcp Hf and trigonal Se.", "No moments survive from a start with parallel spins.", "The band gap is direct, at Γ.", "Spin–orbit coupling changes the gap by at most a third, and on average narrows the direct gaps by under a third of the least one, so the bands are taken not to be inverted by it.", "In r²SCAN, a gap as narrow as this crystal's is often half the real one, or less."]}, "run_times": {"relaxation_and_ground_state": ["The learned potential PET-MAD, first guess at the structure, which DFT may not use (12 atoms): 14 s on 4 vCPUs (AMD EPYC).", "r²SCAN single point, 6 runs (12 atoms): from 16 s (40 k-points, light settings) to 35 s (48 k-points, spin-polarised) on 4 vCPUs (Intel Xeon), summing to 2.6 min.", "r²SCAN relaxation (12 atoms, 144 k-points, 5 steps): 13 s on 16 vCPUs (Intel Xeon).", "r²SCAN single point with band energies (12 atoms, 96 k-points, bands at 99 k-points): 16 s on 16 vCPUs (Intel Xeon).", "r²SCAN single point with band energies (12 atoms, 96 k-points, bands at 9 k-points): 28 s on 4 vCPUs (Intel Xeon).", "r²SCAN+SOC single point with band energies, 2 runs (12 atoms, 40 k-points): 19 s (bands at 8 k-points) and 25 s (with a search for the band edges over many further k-points) on 16 vCPUs (Intel Xeon).", "Together these used 33 vCPU-minutes."]}}